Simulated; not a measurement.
{"formula": "Se", "space_group": "P3_121", "property": "spin–orbit splittings at the band edges", "method": {"name": "r²SCAN with spin–orbit coupling", "program": "dft", "known_error": "In our tests on 11 semiconductors with no atom heavier than tellurium, r²SCAN's split-off energies were typically 5% under the measured ones (in Carrier and Wei, arXiv:cond-mat/0403409), while its gaps are usually too narrow, and its spin splittings have had only one test against measurement (Sakano et al., arXiv:1205.3005)."}, "notes": ["The bands, and so the gap, were made self-consistent with spin–orbit coupling, with no atom moved.", "Coordinates of k are in the reciprocal axes of the conventional cell."], "caution": "The crystal's structure or ground state is in some doubt; see the notes after the results.", "values": {"r²SCAN_gap_without_the_coupling_eV": 1.08, "r²SCAN_gap_with_the_coupling_eV": 1.06, "valence_top_at": "near k = (0.15, 0.41, 0.48)", "conduction_bottom_at": "near k = (0.33, 0.33, 0.49)", "valence_spin_splitting_meV": 19, "conduction_spin_splitting_meV": 4}, "measured": ["Measured: band gap 1.8 eV (grey (trigonal)).", "Measured: band gap 1.74 eV (hexagonal, 300 K, direct).", "Measured: band gap 1.75 eV (hexagonal, approximate value, optical)."], "structure": {"cell": {"a": 4.299, "c": 5.036}, "sites": [["Se", "3a", 0.2282, 0, "1/3"]], "relaxed_in": "r²SCAN+rVV10", "starting_structure": "a measured one from the Crystallography Open Database"}, "ground_state": {"method": "r²SCAN+rVV10", "program": "dft", "energy_above_hull_meV_per_atom": 0, "magnetic_order": "none"}, "notes_on_the_results": {"notes": ["Without the coupling, neither edge is a threefold level that lies clear of the other bands, so no split-off energy is given.", "Spins at the valence edge: the band's two branches lie 19 meV apart. The edge is a valley away from the k-points at which time reversal makes them meet, so it has no Rashba coefficient. Of such points the band comes nearest to the edge at L, 16 meV lower, near which its branches part by 2αk, with α of 0.35 eV Å roughly along [1 0 3] and next to nothing across it.", "Spins at the conduction edge: the band's two branches lie 4.3 meV apart. The edge is a valley away from the k-points at which time reversal makes them meet, so it has no Rashba coefficient. Of such points the band comes nearest to the edge at A, 247 meV higher, near which its branches part by 2αk, with α of 0.07 eV Å in every direction.", "The remaining notes are on the crystal's structure and ground state.", "At its size, the gap in r²SCAN+rVV10 is typically 20 to 40% too narrow, by our tests, and can be under half the real one."]}, "run_times": {"this_property": ["r²SCAN single point, 2 runs (3 atoms): 2 s (135 k-points) and 3 s (486 k-points) on 4 vCPUs (Intel Xeon).", "r²SCAN single point with band energies, 5 runs (3 atoms, 135 k-points): from 3 s (bands at 32 k-points) to 5 s (bands at 106 k-points) on 4 vCPUs (Intel Xeon), summing to 17 s.", "r²SCAN+SOC single point with band energies (3 atoms, 135 k-points, with a search for the band edges): 60 s on 4 vCPUs (AMD EPYC).", "Together these used 5.5 vCPU-minutes."]}}